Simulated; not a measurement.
{"formula": "ZrNi2Zn20", "space_group": "Fd-3m", "property": "dilute substitutional solute", "of": {"solute": "La"}, "method": {"name": "r²SCAN supercell, relaxed in a fixed cell and corrected for its strain", "program": "dft", "known_error": "In pure non-magnetic metals, plain r²SCAN missed 22 measured heats of solution by 0.13 eV on average and up to 0.5, 32 changes of volume by 0.6 Å³ and up to 3.8, with transition metals' the worst, and 18 bindings with a vacancy by 0.07 eV and up to 0.2, and all three heats at saturation were 0.3 to 0.7 eV too high; no compound was checked."}, "notes": ["One atom of La took the place of one of Zr or Zn or Ni in a supercell of 92 atoms that repeats every 9.7 Å, and the atoms were relaxed in the fixed cell. Each of five unlike sites was calculated.", "An element's sites are numbered in the order in which the structure lists them."], "structure": {"origin_choice": 2, "cell": {"a": 13.714}, "sites": [["Zr", "8a", 0.125, 0.125, 0.125], ["Ni", "16d", 0.5, 0.5, 0.5], ["Zn", "16c", 0, 0, 0], ["Zn", "48f", 0.4881, 0.125, 0.125], ["Zn", "96g", 0.0601, 0.0601, 0.3235]], "relaxed_in": "r²SCAN", "starting_structure": "a calculated one from the Materials Project"}, "values": {"replaces": "Zr", "heat_of_solution_from_its_element_eV": -1.47, "chemical_potential_of_the_replaced_atom_for_that_heat_from_its_element_eV": -2.37, "heat_of_solution_at_saturation_eV": 1.76, "change_of_volume_Å3_per_solute_atom": 18.3}, "ground_state": {"method": "r²SCAN", "program": "dft", "energy_above_hull_meV_per_atom": 0, "magnetic_order": "none"}, "notes_on_the_results": {"notes": ["Its heat of solution on Zr is −1.47 eV, counted from double hcp La (space group P6_3/mmc), so dissolving it gives off heat. That is for the growth of the host that favours the solute most, with a chemical potential, counted from the element at 0 K, of −2.37 eV for Zr, in equilibrium with elemental Zn and solid Ni₃Zn₂₂ from the Materials Project. The heat would be 0.65 eV on Zn1, 1.14 eV on Zn3, 1.50 eV on Zn2 and 1.67 eV on Ni, in the growth that favours each. So those differences needn't be site preferences. The La prefers the site of Zr to that of Zn1 by 2.26 eV where the host is grown poorest in Zr, the site of Zr to that of Zn1 by 0.67 eV where it is poorest in Zn, and the site of Zr to that of Zn1 by 1.85 eV where it is poorest in Ni. At saturation the heat on Zr is 1.76 eV, with chemical potentials, counted from the elements at 0 K, of −2.69 eV for La and −1.84 eV for Zr, in equilibrium with solid Ni₂Zn₁₁ from the Materials Project, solid LaZn₁₃ from the Materials Project and solid LaNiZn₁₂ (structure by analogy). That heat depends on how stable solid LaNiZn₁₂ really is, for which only a predicted structure was used. The higher the heat at saturation, the less dissolves.", "With the La on Zr, relaxing moves the nearest atoms: 16 Zn by 0.09 Å outwards on average. The La stays on the site, and as nearest neighbours has 16 Zn at 3.07 to 3.10 Å. By the cell's stress and the host's bulk modulus, each atom of La would swell the crystal by 18.3 Å³, or 131% of a mean atom's volume. For the fixed cell's strain, 0.06 eV has been taken off its energy there. For a large misfit, larger cells changed the heats by up to 0.2 eV in our three tests, and may change them by more. This state has no moments, and no run started with one on the solute.", "On Zn1 the La would change the volume by +18.7 Å³, has a moment of 0.15 μB, and has 2 Zr at 3.04 Å and 12 Zn at 3.07 Å.", "With the La on Zn3, a check fails. Of the 59 atoms over 5.0 Å away, it moves 1 by more than the 0.5 Å that is allowed. The largest such move is Zn's 0.53 Å, so the supercell may be too small for it, or the crystal unstable. With the La on Zn2, a check fails. Of the 56 atoms over 5.0 Å away, it moves 1 by more than the 0.5 Å that is allowed. The largest such move is Zn's 0.69 Å, so the supercell may be too small for it, or the crystal unstable. With the La on Ni, a check fails. Of the 45 atoms over 5.7 Å away, it moves 2 by more than the 0.5 Å that is allowed. The largest such move is Zn's 0.85 Å, so the supercell may be too small for it, or the crystal unstable. That bears only on a much dearer site's figure.", "No site between the atoms was calculated. Each cell was relaxed again after the La had been pushed 0.3 Å off its place, so that no symmetry could hold it. That lowered the cell's energy by 1.52 eV for the lone La on Zn2 and 4.06 eV for the lone La on Ni, and the results above are for those forms. A lower form may still have been missed. Zero-point motion and the entropy of vibrations are left out."]}, "run_times": {"this_property": ["Choice of a supercell: 1 s on 16 vCPUs (AMD EPYC).", "r²SCAN single point, 17 runs: from 20 s (46 atoms, 6×6×6 k-mesh) to 8.3 min (92 atoms, 108 k-points) on 16 vCPUs, summing to 62 min.", "r²SCAN relaxation in a fixed cell, 18 runs (92 atoms, 18 k-points): from 44 s (5 steps) to 7.5 min (spin-polarised, 7 steps) on 16 vCPUs, summing to 49 min.", "Together these used 30 vCPU-hours.", "Its runs, timed or not, include those on the perfect crystal, but not any shared ones behind its elements' energies and its competing phases."]}}